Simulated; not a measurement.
{"formula": "V12FeGa3", "space_group": "Pmmm", "property": "plasma frequency and Fermi velocity", "method": {"name": "r²SCAN", "program": "The DFT code and BoltzTraP2 26.3.1", "known_error": "In our tests on 28 metals, its plasma frequencies missed the measured ones by 13% in the median and were mostly too high, most of all in the magnets Fe and FeSn, at 1.7 and 2.6 times the measured."}, "notes": ["BoltzTraP2 interpolated the bands from 1160 irreducible k-points. The sums over the Fermi surface are at 300 K, without spin–orbit coupling. The plasma frequency is Drude's, unscreened. All electrons are taken to have one mean free path λ, which isn't calculated. Correlations that make electrons heavier are left out.", "These are the figures of the magnetic order that is given, and can change much with that order.", "The remaining notes are on the crystal's structure and ground state.", "r²SCAN puts the magnetic metals Cr, Fe and Co too low in energy beside many of their compounds, so one that has been made can seem unstable, most of all where that element is among its competing phases.", "r²SCAN can give a metal moments that are too large, or that the real one lacks, and can choose the wrong order."], "structure": {"cell": {"a": 4.703, "b": 4.739, "c": 9.469}, "sites": [["V", "2i", 0.2574, 0, 0], ["V", "2j", 0.2487, 0, 0.5], ["V", "2r", 0, 0.5, 0.1164], ["V", "2r", 0, 0.5, 0.3692], ["V", "4v", 0.5, 0.258, 0.2444], ["Fe", "1f", 0.5, 0.5, 0], ["Ga", "1h", 0.5, 0.5, 0.5], ["Ga", "2q", 0, 0, 0.2495]], "relaxed_in": "r²SCAN", "starting_structure": "a calculated one from the Alexandria database"}, "values": {"plasma_frequency_eV": 2.53, "rms_fermi_velocity_1e5_m_per_s": 1.75, "resistivity_times_mean_free_path_1e-16_ohm_m2": 15.0, "lowest_plasma_frequency_eV": 2.34, "highest_plasma_frequency_eV": 2.84, "resistivity_times_mean_free_path_along_best_axis_1e-16_ohm_m2": 12.3, "resistivity_times_mean_free_path_along_worst_axis_1e-16_ohm_m2": 17.2, "spin_polarisation_of_current_percent": -10}, "ground_state": {"method": "r²SCAN", "program": "dft", "energy_above_hull_meV_per_atom": 30, "magnetic_order": "ferrimagnetic"}, "notes_on_the_results": {"notes": ["The plasma frequency is 2.84 eV along a, 2.39 along c and 2.34 along b, with a root mean square of 2.53.", "The resistivity times λ is 12.3 × 10⁻¹⁶ Ω m² along a, 16.4 along c and 17.2 along b, with a harmonic mean of 15.0.", "The mean plasma frequency is 1.70 eV for the majority spin and 1.88 eV for the minority spin, which add in squares. In these sums the two spins have 0.46 and 0.60 states per eV and atom, with root-mean-square velocities of 1.78 and 1.72 × 10⁵ m/s. With one relaxation time, the current's spin polarisation is 10%, in favour of the minority spin."]}, "run_times": {"this_property": ["r²SCAN single point with band energies, 9 runs (16 atoms, 448 k-points, spin-polarised): from 42 s (bands at 80 k-points) to 80 s (bands at 320 k-points) on 16 vCPUs (AMD EPYC), summing to 9.9 min.", "BoltzTraP2, band interpolation and Boltzmann transport, 4 runs (16 atoms): from 6 s (28 bands, 180 irreducible k-points) to 16 s (28 bands, 1,160 irreducible k-points) on 4 vCPUs (Intel Xeon), summing to 40 s.", "Together these used 2.7 vCPU-hours."]}}